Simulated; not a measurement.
{"formula": "CaB2C2", "space_group": "I4/mcm", "property": "Bader charges", "method": {"name": "r²SCAN, with Bader's analysis of the density", "program": "our DFT code", "known_error": "In our tests on over 100 crystals, our DFT code's and VASP's mean charges of an element differed by 0.01 e in the median, and by about 0.3 e at most, in perchlorates, where our DFT code's match a calculation with all the electrons."}, "notes": ["A Bader charge is not an oxidation state: in a salt it's usually smaller, and in an alloy it also counts how the atoms share the space.", "Our own script averages the atoms' charges, and gives any maximum of the density on a bond between two like atoms of a non-metal or metalloid to those atoms."], "values": {"mean_charges_e": {"Ca": 1.48, "B": 1.86, "C": -2.6}, "mean_basin_volumes_Å3": {"Ca": 12.0, "B": 3.3, "C": 17.1}}, "structure": {"cell": {"a": 5.345, "c": 7.391}, "sites": [["Ca", "4a", 0, 0, 0.25], ["B", "8h", 0.1386, 0.6386, 0], ["C", "8h", 0.3404, 0.8404, 0]], "relaxed_in": "r²SCAN", "starting_structure": "a calculated one from the Materials Project"}, "ground_state": {"method": "r²SCAN", "program": "our DFT code", "energy_above_hull_meV_per_atom": 0, "magnetic_order": "none"}, "notes_on_the_results": {"notes": ["The remaining notes are on the crystal's structure and ground state.", "At its size, the gap in r²SCAN is typically 20 to 40% too narrow, by our tests, and can be under half the real one."]}, "run_times": {"this_property": ["Our DFT code, r²SCAN single point with Bader charges (10 atoms, 7×7×7 k-mesh): 8 s on 4 vCPUs (AMD EPYC)."]}}